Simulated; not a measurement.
{"formula": "BiO2", "space_group": "Pnna", "property": "electric field gradients and quadrupole couplings", "method": {"name": "r²SCAN", "program": "dft", "known_error": "In our tests on 74 crystals, 83 quadrupole couplings of various elements lay typically 10% from the measured ones, and within 25% four times in five, though small ones can be far off."}, "notes": ["The gradients are for atoms at rest. Vzz is the tensor's principal value of largest size. A coupling is the size of eQVzz/h, for the isotope's tabulated quadrupole moment Q (Stone, IAEA, INDC(NDS)-0833, 2021, and for Bi arXiv:2503.19488). A site's number counts its element's sites in the structure's order. The gradients are calculated with harder PAW data than usual, which can change the gradients at elements other than Bi by about a tenth.", "Spin–orbit coupling is left out, which can move the gradients at and beside Bi. In our tests it moved some heavy elements' by next to nothing, and Bi's in Bi₂Se₃ by over half.", "The remaining notes are on the crystal's structure and ground state.", "The gap in r²SCAN is typically 20 to 30% too narrow, by our tests."], "caution": "Some of these results are doubtful; see the notes after them.", "values": {"sites": {"Bi1": {"Vzz_1e21_V_per_m2": -41.9, "asymmetry": 0.37, "Vzz_axis": "along c", "isotope": "209Bi", "quadrupole_coupling_size_MHz": 428, "highest_NQR_line_MHz": 70.5}, "Bi2": {"Vzz_1e21_V_per_m2": -4.54, "asymmetry": 0.94, "Vzz_axis": "at 47° to its shortest bond (to O)", "isotope": "209Bi", "quadrupole_coupling_size_MHz": 46.3, "highest_NQR_line_MHz": 7.14}, "O1": {"Vzz_1e21_V_per_m2": -9.84, "asymmetry": 0.87, "isotope": "17O", "quadrupole_coupling_size_MHz": 6.09, "highest_NQR_line_MHz": 1.65}, "O2": {"Vzz_1e21_V_per_m2": 11.7, "asymmetry": 0.83, "isotope": "17O", "quadrupole_coupling_size_MHz": 7.22, "highest_NQR_line_MHz": 1.96}}}, "structure": {"cell": {"a": 5.805, "b": 12.079, "c": 5.096}, "sites": [["Bi", "4c", 0.25, 0, 0.2237], ["Bi", "4d", 0.6313, 0.25, 0.25], ["O", "8e", 0.0761, 0.0951, 0.9255], ["O", "8e", 0.1283, 0.6792, 0.0047]], "relaxed_in": "r²SCAN", "starting_structure": "a guess, made by putting other elements into another crystal's structure, and relaxing or resizing it with learned potentials"}, "ground_state": {"method": "r²SCAN", "program": "dft", "energy_above_hull_meV_per_atom": 1, "magnetic_order": "none"}, "notes_on_the_results": {"notes": ["By Löwdin's projections, Bi1's p orbital along the axis of Vzz holds 0.63 electrons, and the two across it 0.49 each on average; Bi2's p orbital along the axis of Vzz holds 0.55 electrons, and the two across it 0.55 each on average. These counts move charge from anions to cations, so they compare only between sites with like neighbours, and to about 0.03 electron. In our tests an imbalance of under 0.2 electron followed the gradient poorly.", "Where the asymmetry is near 1, Vzz's sign and axis say little."]}, "run_times": {"this_property": ["r²SCAN single point with electric field gradients (24 atoms, 120 k-points, 800 eV cutoff): 26 s on 16 vCPUs (AMD EPYC).", "r²SCAN single point (24 atoms, 120 k-points): 13 s on 16 vCPUs (AMD EPYC).", "Together these used 10 vCPU-minutes."]}}